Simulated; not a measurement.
{"formula": "BaCuBr4", "space_group": "I-4m2", "property": "relaxed structure and formation energy", "method": {"name": "r²SCAN+rVV10", "program": "dft"}, "notes": ["A learned potential took the relaxation's first steps, and DFT finished it. No distortion of lower symmetry was looked for, except any that an order of spins or orbitals brings, so the crystal may be unstable against one.", "The hull is built from a list of measured and predicted phases of these elements, in the same method. Most of those were relaxed by a learned potential and then loosely by DFT, which in a few left the potential's cell as it was.", "In our tests the cohesive energies of 22 transition metals missed by 0.4 eV per atom on average, and a compound carries its elements' errors in proportion.", "The formation energy is relative to bcc Ba, fcc Cu and solid Br₂.", "Our list of phases has no other structure of this formula, so none was compared.", "Its gap is called direct or indirect in the zone of the magnetic cell, which is twice as large as the crystal's primitive cell and folds its bands.", "Without a U, the gap in r²SCAN+rVV10 of a compound with moments on an open d shell can be several times too narrow.", "r²SCAN+rVV10 can choose the wrong magnetic order, or give one to a crystal that really has none."], "structure": {"cell": {"a": 7.373, "c": 7.938}, "sites": [["Ba", "2a", 0, 0, 0], ["Cu", "2c", 0, 0.5, 0.25], ["Br", "8h", 0.2324, 0.7324, 0.25]], "relaxed_in": "r²SCAN+rVV10", "before_relaxation": {"source": "a calculated one from the Alexandria database", "space_group": "I-4m2", "cell": {"a": 7.545, "c": 8.121}, "sites": [["Ba", "2a", 0, 0, 0], ["Cu", "2c", 0, 0.5, 0.25], ["Br", "8h", 0.2289, 0.7289, 0.25]]}}, "values": {"formation_energy_eV_per_atom": -1.366, "energy_above_hull_meV_per_atom": 124, "cohesive_energy_eV_per_atom": 3.41, "band_gap_eV": 0.9, "gap_is_direct": false, "least_direct_gap_eV": 0.99, "density_g_per_cm3": 4.01, "volume_Å3_per_atom": 35.96, "magnetic_order": "antiferromagnetic", "kind_of_order_is_decided_in_this_method": true, "net_moment_μB_per_formula_unit": 0.0, "dimensions_of_bonding": 3, "is_polar": false, "nearest_neighbours_Å": {"Cu–Br": 2.42, "Ba–Br": 3.28}, "neighbours": {"Ba": "8 Br at 3.28 Å [BaBr₈ cube]", "Cu": "4 Br at 2.42 Å [CuBr₄ square]", "Br": "1 Cu at 2.42 Å and 2 Ba at 3.28 Å"}, "lowest_mixture_of_other_formulas": [{"formula": "BaBr2", "space_group": "Pnma", "share_of_atoms": 0.5, "formation_energy_eV_per_atom": -2.556, "structure_is_from": "the Materials Project"}, {"formula": "CuBr2", "space_group": "C2/m", "share_of_atoms": 0.5, "formation_energy_eV_per_atom": -0.422, "structure_is_from": "the Materials Project"}], "energy_above_that_mixture_meV_per_atom": 124}, "notes_on_the_results": {"notes": ["Through its 8 Br, Ba shares edges with 4 Cu, and corners with 8 Ba. Through its 4 Br, Cu shares edges with 4 Ba."], "on_the_method": {"known_error": "On compounds with a large volume per atom in our tests, it missed measured formation enthalpies by 0.06 eV per atom and volumes by 1.7% on average. Its competing phases and elements may have used any of our builds. Put on one zero, their energies agreed within 0.13 meV per atom in nine of ten, but about one magnetic run in fifty ended in another state."}}, "run_times": {"relaxation_and_ground_state": ["The learned potential PET-MAD, first guess at the structure, which DFT may not use (6 atoms): 16 s on 4 vCPUs (AMD EPYC).", "r²SCAN+rVV10 single point, 7 runs: from 9 s (6 atoms, 4×4×4 k-mesh, light settings) to 29 s (6 atoms, 6×6×6 k-mesh, spin-polarised) on 4 vCPUs (Intel Xeon), summing to 2.3 min.", "r²SCAN+rVV10 relaxation, 3 runs (spin-polarised): from 11 s (6 atoms, 5×5×5 k-mesh, 6 steps) to 35 s (12 atoms, 96 k-points, 5 steps) on 16 vCPUs, summing to 58 s.", "r²SCAN+rVV10 single point with band energies, 2 runs (12 atoms, 96 k-points, spin-polarised): 21 s (bands at 12 k-points) and 54 s (bands at 56 k-points) on 16 vCPUs (Intel Xeon).", "Together these used 46 vCPU-minutes."]}}